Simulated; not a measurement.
{"formula": "LiAg2AuBr6", "space_group": "P1", "property": "Mössbauer parameters", "of": {"nucleus": "197Au"}, "method": {"name": "r²SCAN+rVV10", "program": "dft", "known_error": "Those of linear gold(I) were 11 to 38% too small, and those of square-planar gold(III) up to 1.9 mm/s off, most of all where the measured one is near zero."}, "notes": ["Spin–orbit coupling is left out, which can move the gradients at and beside Au. In our tests it moved some heavy elements' by next to nothing, and Bi's in Bi₂Se₃ by over half.", "The remaining notes are on the crystal's structure and ground state.", "r²SCAN+rVV10 puts Cu's and Ag's filled d levels too high, so such a compound's gap is typically 1 to 2 eV too narrow, and can close."], "caution": "The crystal's structure or ground state is in some doubt; see the notes after the results.", "values": {"sites": {"Au": {"isomer_shift_mm_per_s": null, "quadrupole_splitting_mm_per_s": -0.59, "Vzz_1e21_V_per_m2": -5.26, "asymmetry": 0.58, "Vzz_axis": "at 84° to its shortest bond (to Br)"}}}, "structure": {"cell": {"a": 6.795, "b": 7.189, "c": 6.898, "alpha": 87.8, "beta": 64.86, "gamma": 62.78}, "sites": [["Li", "1a", 0, 0, 0], ["Ag", "1a", 0.6133, 0.6225, 0.1804], ["Ag", "1a", 0.6065, 0.1509, 0.7393], ["Au", "1a", -0.0172, 0.5745, 0.5353], ["Br", "1a", 0.1329, 0.8101, 0.6047], ["Br", "1a", 0.1434, 0.3302, 0.7595], ["Br", "1a", 0.4246, 0.8821, 0.9493], ["Br", "1a", 0.5553, 0.2895, 1.1263], ["Br", "1a", 0.8305, 0.3522, 0.4488], ["Br", "1a", 0.8006, 0.8263, 0.3196]], "relaxed_in": "r²SCAN+rVV10", "starting_structure": "a calculated one from the Alexandria database"}, "ground_state": {"method": "r²SCAN+rVV10", "program": "dft", "energy_above_hull_meV_per_atom": 56, "magnetic_order": "none"}, "notes_on_the_results": {"notes": ["The parameters are for atoms at rest. Velocities are for the γ ray of 77.3 keV. The splitting has the sign of eQVzz, for the ground level's tabulated quadrupole moment Q of +547 mb (Stone, IAEA, INDC(NDS)-0833, 2021).", "At Au the isomer shift comes out as −0.61 mm/s.", "By Löwdin's projections in the DFT code, Au's d orbitals hold 9.42 electrons, and dxy + dx²−y² − (dxz + dyz)/2 − dz² is −0.44, with z along the axis of Vzz. These counts move charge from anions to cations, so they compare only between sites with like neighbours, and to about 0.03 electron. A positive imbalance makes Vzz more positive, but uneven p orbitals, which aren't counted, often outweigh it.", "The isomer shift is against a source in Pt, from the density at the nucleus by a straight line that is fitted to the measured shifts of 12 sites. It misses those by nearly a fifth of their range, so the shift isn't given as a value.", "The remaining notes are on the crystal's structure and ground state.", "The crystal's relaxation moved far from the starting structure."]}, "run_times": {"this_property": ["r²SCAN+rVV10 single point with electric field gradients (10 atoms, 150 k-points): 24 s on 4 vCPUs (Intel Xeon).", "r²SCAN+rVV10 single point (10 atoms, 150 k-points): 31 s on 16 vCPUs (Intel Xeon).", "Together these used 9.9 vCPU-minutes."]}}